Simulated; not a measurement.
{"formula": "Cs2PtI4", "space_group": "I4/mmm", "property": "effective masses", "method": {"name": "r²SCAN+rVV10 without spin–orbit coupling or phonons, as the bare bands' conductivity masses, averaged over each edge's carriers at 300 K", "program": "The DFT code and BoltzTraP2 26.3.1", "known_error": "We have no test on bands as narrow as its holes', whose masses depend strongly on the functional, and whose real carriers often hop as small polarons, while in our tests the electrons' masses of 12 semiconductors were 8% off HSE06's."}, "notes": ["A carrier's mass is the harmonic mean over directions.", "The distance to the next band is the least at one k-point, among the states within 0.1 eV of the edge.", "Spin–orbit coupling on its heavy atoms can change the masses markedly.", "Values are capped at 50 mₑ. A heavier mass is only rough, and the interpolation's noise can make it far too light.", "Coordinates of k are in the reciprocal axes of the conventional cell.", "The remaining notes are on the crystal's structure and ground state.", "In our tests on compounds of Rh, Ir, Pd, Pt or Au with oxygen or a halogen, the gap in r²SCAN+rVV10 was typically 30 to 50% narrower than HSE06's, which may itself be too wide.", "With spin–orbit coupling a gap in r²SCAN+rVV10 is usually too narrow, so it needn't be nearer the real one than the gap without."], "caution": "Some of these results are doubtful; see the notes after them.", "values": {"electron_mass_mₑ": 0.71, "electron_masses_by_direction_mₑ": {"in the ab plane": 0.47, "along c": "over 50"}, "electron_density_of_states_mass_mₑ": 2.2, "effective_density_of_conduction_states_at_300_K_per_cm3": 8e+19, "conduction_bottom_at": "zone-boundary point k = (0.5, 0.5, 0.5)", "distance_to_the_next_conduction_band_eV": 2.85, "hole_mass_mₑ": 4.1, "hole_masses_by_direction_mₑ": {"in the ab plane": 6.0, "along c": 2.5}, "hole_density_of_states_mass_mₑ": 5.4, "effective_density_of_valence_states_at_300_K_per_cm3": 3.1e+20, "valence_top_at": "zone-boundary point k = (0.5, 0.5, 0)", "distance_to_the_next_valence_band_eV": 0.04}, "structure": {"cell": {"a": 8.15, "c": 10.287}, "sites": [["Cs", "4d", 0, 0.5, 0.25], ["Pt", "2a", 0, 0, 0], ["I", "8h", 0.2283, 0.2283, 0]], "relaxed_in": "r²SCAN+rVV10", "starting_structure": "a calculated one from the Alexandria database"}, "ground_state": {"method": "r²SCAN+rVV10", "program": "dft", "energy_above_hull_meV_per_atom": 72, "magnetic_order": "none"}, "notes_on_the_results": {"notes": ["Electrons, whose edge lies at the zone-boundary point k = (0.5, 0.5, 0.5): 0.47 mₑ in the ab plane and 150 along c, with a harmonic mean of 0.71. Their density-of-states mass, with all bands and valleys, is 2.17 mₑ. At the edge's own wavevector, the next band lies 3.39 eV higher. Among the states within 0.1 eV of the edge, that vertical distance falls to about 2.85 eV.", "HSE06 puts the valence top at Γ, so the holes' masses may differ from these."]}, "run_times": {"this_property": ["r²SCAN+rVV10 single point with band energies, 2 runs (7 atoms, 3×3×3 k-mesh): 25 s (bands at 22 k-points) and 44 s (bands at 50 k-points) on 4 vCPUs (Intel Xeon).", "r²SCAN+rVV10 single point with band energies, 4 runs (7 atoms, 3×3×3 k-mesh): from 13 s (bands at 124 k-points) to 28 s (bands at 320 k-points) on 16 vCPUs (Intel Xeon), summing to 76 s.", "BoltzTraP2, band interpolation and Boltzmann transport (7 atoms, 5 bands, 367 irreducible k-points): 9 s on 4 vCPUs (AMD EPYC).", "Together these used 25 vCPU-minutes."]}}